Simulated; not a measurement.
{"formula": "U2RhIn8", "space_group": "P4/mmm", "property": "Bader charges", "method": {"name": "r²SCAN, with Bader's analysis of the density", "program": "our DFT code", "known_error": "In our tests on over 100 crystals, our DFT code's and VASP's mean charges of an element differed by 0.01 e in the median, and by about 0.3 e at most, in perchlorates, where our DFT code's match a calculation with all the electrons."}, "notes": ["Sites are numbered by element in the order of the structure's list, and are given only where an element's atoms differ by 0.05 e or more.", "A Bader charge is not an oxidation state: in a salt it's usually smaller, and in an alloy it also counts how the atoms share the space.", "Our own script averages the atoms' charges, and gives any maximum of the density on a bond between two like atoms of a non-metal or metalloid to those atoms.", "Electrons between the atoms, as in an electride, count as an atom's unless the density has a maximum there.", "The values leave out spin–orbit coupling.", "The remaining notes are on the crystal's structure and ground state.", "A partly filled 5f shell has several states in r²SCAN, and a calculation can end in one that is up to 0.1 eV per atom above the lowest, with another gap and another ranking of the magnetic orders. In our tests, r²SCAN's volumes for metals with moments on uranium ran from 4% too small to 7% too large.", "DFT can miss strong correlation in the 5f bands of uranium, so the real states at the Fermi level may be quite different.", "r²SCAN can give a metal moments that are too large, or that the real one lacks, and can choose the wrong order."], "caution": "The crystal's structure or ground state is in some doubt; see the notes after the results.", "values": {"mean_charges_e": {"U": 1.16, "Rh": -0.98, "In": -0.17}, "charges_of_unlike_sites_e": {"In1": -0.38, "In2": -0.39, "In3": 0.05}, "mean_basin_volumes_Å3": {"U": 23.8, "Rh": 21.3, "In": 24.1}}, "structure": {"cell": {"a": 4.634, "c": 12.2}, "sites": [["U", "2g", 0, 0, 0.3083], ["Rh", "1a", 0, 0, 0], ["In", "2e", 0, 0.5, 0.5], ["In", "2h", 0.5, 0.5, 0.3068], ["In", "4i", 0, 0.5, 0.1214]], "relaxed_in": "r²SCAN", "starting_structure": "a calculated one from the Materials Project"}, "ground_state": {"method": "r²SCAN", "program": "our DFT code", "energy_above_hull_meV_per_atom": 0, "magnetic_order": "antiferromagnetic"}, "notes_on_the_results": {"notes": ["The remaining notes are on the crystal's structure and ground state.", "The ground state's moments on uranium are the spins alone, without the orbital moments that spin–orbit coupling brings. The real moments on uranium, and their order, may be quite different, and in many such metals they vanish."]}, "run_times": {"this_property": ["Our DFT code, r²SCAN single point with Bader charges (22 atoms, 243 k-points, spin-polarised): 60 s on 16 vCPUs (AMD EPYC)."]}}